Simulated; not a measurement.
{"formula": "Ag2NiO2", "space_group": "R-3m", "property": "Raman spectrum", "method": {"name": "harmonic modes at Γ, from force constants by displacements in r²SCAN+U", "program": "The DFT code, with our own scripts for the modes and their symmetries", "known_error": "In our tests on 8 metals, half of 23 measured Raman lines were met within 2.1%, but three were 13 to 15% off."}, "notes": ["Only a few kinds of bond are examined in naming a mode's motion, so it may also stretch others.", "The lines' areas aren't calculated.", "Scattering by magnons is left out.", "The k-points can move a metal's low modes far: in our tests a denser mesh raised one by half in one metal, and made a large imaginary one real in another.", "The remaining notes are on the crystal's structure and ground state.", "r²SCAN+U can choose the wrong magnetic order, or give one to a crystal that really has none."], "caution": "Some of these results are doubtful; see the notes after them.", "values": {"lines_allowed_by_symmetry": 4, "strongest_line_cm-1": null, "strongest_line_percent_of_area": null, "strongest_line_efficiency_1e-9_per_cm_per_sr": null, "total_efficiency_1e-9_per_cm_per_sr": null, "lines": [{"frequency_cm-1": 82, "symmetry": "Eg", "kinetic_energy_and_motion": "Ag 100%"}, {"frequency_cm-1": 172, "symmetry": "A1g", "kinetic_energy_and_motion": "Ag 99%"}, {"frequency_cm-1": 239, "symmetry": "Eg", "kinetic_energy_and_motion": "O 100%; stretches Ni–O"}, {"frequency_cm-1": 406, "symmetry": "A1g", "kinetic_energy_and_motion": "O 99%; stretches Ni–O"}], "optical_modes_by_where_symmetry_allows_them": {"Raman": "2A1g + 2Eg", "infrared": "2A2u + 2Eu"}}, "structure": {"cell": {"a": 2.967, "c": 23.437}, "sites": [["Ag", "6c", 0, 0, 0.2146], ["Ni", "3a", 0, 0, 0], ["O", "6c", 0, 0, 0.3788]], "relaxed_in": "r²SCAN+U (U = 2.4 eV on Ni)", "starting_structure": "a measured one from the Crystallography Open Database"}, "ground_state": {"method": "r²SCAN+U", "program": "dft", "energy_above_hull_meV_per_atom": 32, "magnetic_order": "antiferromagnetic"}, "notes_on_the_results": {"notes": ["In frozen waves, with the same functional and other k-points, the mode nearest to the one at 239 cm⁻¹ lies at 228, so that frequency is doubtful.", "In r²SCAN+U the crystal has no gap, so any laser would be in resonance.", "A separate calculation of its harmonic spectrum, by frozen waves, found no imaginary mode at its own wavevectors.", "The remaining notes are on the crystal's structure and ground state.", "The crystal comes out as a metal with its U, which suits insulators: a U favours moments, and an order of charges or orbitals that would open a gap can be missed."]}, "run_times": {"this_property": ["r²SCAN+U finite-difference Γ-point phonons with their ground state (10 atoms, 968 k-points, spin-polarised): 18 min on 16 vCPUs (AMD EPYC)."]}}